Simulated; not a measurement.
{"formula": "C14H12BrNO4", "space_group": "C2", "property": "spin–orbit splittings at the band edges", "method": {"name": "r²SCAN with spin–orbit coupling", "program": "dft", "known_error": "In our tests on 11 semiconductors with no atom heavier than tellurium, r²SCAN's split-off energies were typically 5% under the measured ones (in Carrier and Wei, arXiv:cond-mat/0403409), while its gaps are usually too narrow, and its spin splittings have had only one test against measurement (Sakano et al., arXiv:1205.3005)."}, "notes": ["The bands, and so the gap, were made self-consistent with spin–orbit coupling, with no atom moved.", "Coordinates of k are in the reciprocal axes of the conventional cell.", "The remaining notes are on the crystal's structure and ground state.", "In a crystal of molecules, the gap in r²SCAN+rVV10 was typically 35 to 45% narrower than by G₀W₀ in our tests."], "structure": {"cell": {"a": 12.641, "b": 7.541, "c": 14.251, "beta": 105.61}, "sites": [["C", "4c", 0.002, 0.0102, 0.227], ["C", "4c", 0.0253, 0.7519, 0.8749], ["C", "4c", 0.0303, 0.6496, 0.204], ["C", "4c", 0.0388, 0.9331, 0.8638], ["C", "4c", 0.0572, 0.9086, 0.307], ["C", "4c", 0.0724, 0.7265, 0.2953], ["C", "4c", 0.1026, 1, 0.4017], ["C", "4c", 0.1298, 0.6071, 0.3783], ["C", "4c", 0.17, 0.4601, 0.6831], ["C", "4c", 0.1795, 0.6405, 0.6688], ["C", "4c", 0.2104, 0.3837, 0.7744], ["C", "4c", 0.2295, 0.1702, 0.162], ["C", "4c", 0.2306, 0.7476, 0.7472], ["C", "4c", 0.2386, 0.9899, 0.1468], ["H", "4c", 0.0059, 0.1517, 0.7629], ["H", "4c", 0.041, 0.5084, 0.1949], ["H", "4c", 0.0586, 0.6897, 0.9454], ["H", "4c", 0.048, 0.2913, 0.6032], ["H", "4c", 0.0801, 1.0143, 0.9255], ["H", "4c", 0.1088, 0.4174, 0.5349], ["H", "4c", 0.1476, 0.6968, 0.5967], ["H", "4c", 0.1758, 0.2432, 0.5987], ["H", "4c", 0.2154, 0.979, 0.5278], ["H", "4c", 0.2047, 0.2416, 0.7839], ["H", "4c", 0.206, 0.932, 0.0754], ["H", "4c", 0.2394, 0.8882, 0.7363], ["O", "4c", 0.0732, 0.1488, 0.4192], ["O", "4c", 0.0756, 0.5476, 0.4318], ["O", "4c", 0.1786, 0.9086, 0.4636], ["O", "4c", 0.2301, 0.5703, 0.3837], ["N", "4c", 0.1219, 0.3469, 0.6003], ["Br", "4c", 0.1588, 0.3169, 0.0545]], "relaxed_in": "r²SCAN+rVV10", "starting_structure": "a measured one from the Crystallography Open Database"}, "values": {"r²SCAN_gap_without_the_coupling_eV": 3.73, "r²SCAN_gap_with_the_coupling_eV": 3.73, "valence_top_at": "near k = (1, 0, −0.17)", "conduction_bottom_at": "Γ", "valence_spin_splitting_meV": 0, "valence_spin_splitting_coefficient_α_eV_Å": "under 0.05", "conduction_spin_splitting_meV": 0, "conduction_spin_splitting_coefficient_α_eV_Å": "under 0.05"}, "ground_state": {"method": "r²SCAN+rVV10", "program": "dft", "energy_above_hull_meV_per_atom": 221, "magnetic_order": "none"}, "notes_on_the_results": {"notes": ["Without the coupling, neither edge is a threefold level that lies clear of the other bands, so no split-off energy is given.", "Spins at the valence edge: the band's two branches lie within 1 meV of each other. Near the zone-boundary point k = (1, 0, 0) they have no splitting that is linear in k, or one with a coefficient under 0.05 eV Å. The fit gives about 0.019, which is too small to be resolved here.", "Spins at the conduction edge: the band's two branches lie within 1 meV of each other. Near Γ they have no splitting that is linear in k, or one with a coefficient under 0.05 eV Å.", "The remaining notes are on the crystal's structure and ground state.", "Its volume ends 7% smaller than in the measured structure from which it began. The calculation leaves out thermal and zero-point expansion."]}, "run_times": {"this_property": ["r²SCAN single point, 2 runs (64 atoms): 10 s (18 k-points) and 33 s (64 k-points) on 16 vCPUs (Intel Xeon).", "r²SCAN single point with band energies, 2 runs (64 atoms, 18 k-points): 43 s (bands at 25 k-points) and 46 s (bands at 50 k-points) on 16 vCPUs (Intel Xeon).", "r²SCAN+SOC single point with band energies (64 atoms, 18 k-points, with a search for the band edges over many further k-points): 3.1 min on 16 vCPUs (Intel Xeon).", "Together these used 86 vCPU-minutes."]}}